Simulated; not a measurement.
{"formula": "CaPtO3", "space_group": "Cmcm", "property": "the elastic constants, and the bulk, shear and Young's moduli", "method": {"name": "small strains, starting from the crystal as relaxed in r²SCAN", "program": "our DFT code", "run_in": "r²SCAN", "as_run": ["Our DFT code strained the relaxed crystal, in r²SCAN."], "in_general": "The cell is strained slightly along each independent direction, its atoms are relaxed, and the elastic constants are read from the stresses, in the ground state's own method and magnetic order. The moduli are Hill's means for a dense polycrystal at 0 K. They say how a perfect crystal gives at first, and nothing of when it yields or breaks. Our DFT code, VASP or ABINIT gives the forces and stresses, and our own scripts fit the constants to them. Outside our DFT code they also relax the atoms, and they correct VASP's stress for its cutoff."}, "notes": ["Our DFT code strained the relaxed crystal, in r²SCAN."], "structure": {"cell": {"a": 3.142, "b": 9.892, "c": 7.35}, "sites": [["Ca", "4c", 0, 0.2496, 0.25], ["Pt", "4a", 0, 0, 0], ["O", "4c", 0, 0.9168, 0.25], ["O", "8f", 0, 0.372, 0.5473]], "relaxed_in": "r²SCAN", "starting_structure": "a measured one from the Crystallography Open Database"}, "values": {"bulk_modulus_in_GPa": 170, "shear_modulus_in_GPa": 81, "Young's_modulus_in_GPa": 209}, "notes_on_the_results": {"notes": ["Elastic constants in GPa (atoms relaxed under strains of about 1%, x along a and y in the plane of a and b): C₁₁ = 373, C₁₂ = 102, C₁₃ = 69.3, C₂₂ = 230, C₂₃ = 129, C₃₃ = 336, C₄₄ = 71.8, C₅₅ = 50.7, C₆₆ = 93.0.", "A polycrystal, by Hill's mean: bulk modulus 170 GPa, shear modulus 80.5 GPa, Young's modulus 209 GPa, Poisson's ratio 0.29."]}, "run_times": {"this_calculation": ["Our DFT code, r²SCAN relaxation in a fixed cell for the elastic constants, 7 runs (10 atoms, 162 k-points): from 8 s (1 step) to 34 s (4 steps) on 4 vCPUs, summing to 1.8 min."]}}